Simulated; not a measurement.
{"reaction": "SiH2F2 → SiHF2 + H", "what": "Loss of H from difluorosilane as a radical, in the gas", "about": "Each species is calculated as one uncharged molecule in vacuum, in its lowest form found, whatever its form in a real solid, liquid or vapour. Molecules are chosen to fill series, and some have never been made.", "series": ["Loss of H from MH2F2 as a radical, in the gas", "Loss of X from SiF2X2 as a radical, in the gas", "Loss of H from SiH2Z2 as a radical, in the gas", "Loss of H from SiHₙF₄₋ₙ as a radical, in the gas"], "method": {"program": "The DFT code, in Gaussian basis sets, with all electrons and scalar relativity (X2C).", "structures": "Shapes, conformers and spins were searched with the learned potential OrbMol-v2. The lowest few of each spin were then relaxed in PBE0-D3(BJ), which also gave the harmonic vibrations. That used x2c-TZVPPall on C and H, and the energies' basis on other atoms.", "energies": "Single points on those structures, each with a search for lower electronic states, in x2c-TZVPPall (quadruple zeta from K on) with added diffuse functions, and with no counterpoise correction. Open shells are unrestricted, and so is a singlet where that lowers it. Each species has the spin that is lowest in ωB97M-V, which is the main method. ωB97M(2) is a double hybrid.", "CCSD(T)": "On restricted Hartree–Fock orbitals, in x2c-TZVPPall, plus MP2's change on going to x2c-QZVPPall with added diffuse functions. Hf to Hg instead have cc-pwCVTZ-PP and cc-pwCVQZ-PP, with core potentials. The valence is correlated, with any shells just under it, and the rest is frozen. It isn't extrapolated to a complete basis.", "thermal_terms": "An ideal gas at 1 bar, of rigid rotors with PBE0-D3(BJ)'s unscaled harmonic vibrations. The entropy of modes under about 100 cm⁻¹ is damped by Grimme's formula. Only one conformer counts, so entropies and free energies of floppy molecules are rough. All the methods share these terms, and the spin–orbit shift.", "charges_and_bond_orders": "Intrinsic charges and spin populations come from the DFT code's own form of intrinsic atomic orbitals, and bond orders are Wiberg–Mayer indices in similar orbitals.", "spin_orbit_coupling": "Only degenerate radicals' first-order lowering is counted, from their PBE0 orbitals, or for a free atom from the DFT code's built-in PBE atom."}, "check_against_measurements": "On 36 measured main-group bond enthalpies (nearly all to H, halogens or alkyls, and none of them to Ga or In), ωB97M-V is off by a mean of 10 kJ/mol (3.1%), and passes the marks that were set beforehand. Its changes between like molecules are 18% off, and 40 of the 40 clear ones have the right sign. The other methods' mean errors are PBE0-D3(BJ) 4.7% on 39, r²SCAN-D4 5.4% on 39, ωB97M(2) 3.3%, CCSD(T) 3.3% on 38. Cases that the two ωB97M functionals were probably fitted to don't count for those.", "check_of_the_search": "Of 139 random reactions that were searched again, with 2.5 times the effort and other random starts, 0 of 263 species and 2 of 32 saddles came out over 4 kJ/mol lower. The largest fall in a barrier was 41 kJ/mol (13%). The reaction enthalpies moved by a mean of 0.1 kJ/mol (0.04%). That leaves out 1 whose repeat hadn't ended.", "products_less_reactants": {"enthalpy_at_298_K_kJ_per_mol": {"ωB97M-V": 403.8, "PBE0-D3(BJ)": 380.8, "r²SCAN-D4": 382.0, "ωB97M(2)": 403.5, "CCSD(T)": 405.6}, "agreement": "The 5 values agree on its sign. They span 25 kJ/mol, or 6% of ωB97M-V's.", "its_parts_kJ_per_mol": {"ωB97M-V electronic energy": 423.6, "spin–orbit shift": 0.0, "PBE0-D3(BJ) zero-point energy": -25.7, "heating to 298 K": 5.9}, "PBE0-D3(BJ)_entropy_at_298_K_J_per_mol_K": 124, "ωB97M-V_Gibbs_energy_at_1_bar_kJ_per_mol": {"298 K": 367, "500 K": 341, "700 K": 314}, "D3(BJ)_dispersion's_part_of_PBE0's_value_kJ_per_mol": 0.9}, "the_broken_bond_in_PBE0-D3(BJ)": {"ligand": "H", "distances_Å": {"Si–H": 1.473}, "bond_order": 0.9, "relaxed_force_constant_N_per_m": 299, "ligand's_intrinsic_charge_e": -0.17, "ligand's_Bader_charge_e": -0.67, "electronic_energy_to_part_the_unrelaxed_fragments_kJ_per_mol": 400, "their_relaxation_afterwards_kJ_per_mol": {"the rest": -1, "the ligand": 0}}, "ceilings_on_the_rate": {"method": "A rough ceiling, as no path was searched: the equilibrium constant, times the rate at which the two products would rejoin if every collision of hard spheres 5 Å across did so, and at most kT/h. A barrier to rejoining, a change of spin or the need to line up makes the real rate lower, perhaps by powers of ten. It's the forward rate alone, in the high-pressure limit, so a small molecule at a reactor's pressure can be far slower, and a surface far faster. The rates aren't checked against measurements, and an error of 10 kJ/mol changes one 8-fold at 300 °C. The methods share their entropies, whose error can be tenfold too, and isn't in the spread.", "200 °C": {"log10_of_the_rate_per_s": {"ωB97M-V": -27.4, "PBE0-D3(BJ)": -24.9, "r²SCAN-D4": -25.0, "ωB97M(2)": -27.4, "CCSD(T)": -27.6}, "spread_across_methods_in_powers_of_ten": 2.7, "in_ωB97M-V": {"set_by": "the products' parting", "ΔH_kJ_per_mol": 406, "log10_of_the_prefactor_of_exp(−ΔH/RT)_per_s": 17.4}}, "300 °C": {"log10_of_the_rate_per_s": {"ωB97M-V": -19.6, "PBE0-D3(BJ)": -17.5, "r²SCAN-D4": -17.7, "ωB97M(2)": -19.6, "CCSD(T)": -19.8}, "spread_across_methods_in_powers_of_ten": 2.3, "in_ωB97M-V": {"set_by": "the products' parting", "ΔH_kJ_per_mol": 407, "log10_of_the_prefactor_of_exp(−ΔH/RT)_per_s": 17.5}}, "400 °C": {"log10_of_the_rate_per_s": {"ωB97M-V": -14.2, "PBE0-D3(BJ)": -12.4, "r²SCAN-D4": -12.5, "ωB97M(2)": -14.1, "CCSD(T)": -14.3}, "spread_across_methods_in_powers_of_ten": 1.9, "in_ωB97M-V": {"set_by": "the products' parting", "ΔH_kJ_per_mol": 408, "log10_of_the_prefactor_of_exp(−ΔH/RT)_per_s": 17.5}}}, "species": [{"species": "SiH2F2", "name": "difluorosilane", "formula": "H2F2Si", "spin": "singlet", "starts_relaxed": {"by the learned potential": 16, "by DFT, until clearly higher": 3}, "in_PBE0-D3(BJ)": {"bonds_to_the_centre": [{"ligand": "H", "count": 2, "distances_Å": {"Si–H": 1.473}, "bond_order": 0.9, "relaxed_force_constant_N_per_m": 299, "ligand's_intrinsic_charge_e": -0.17}, {"ligand": "F", "count": 2, "distances_Å": {"Si–F": 1.586}, "bond_order": 0.68, "relaxed_force_constant_N_per_m": 554, "ligand's_intrinsic_charge_e": -0.56}], "angles_degrees": {"F–Si–F": [108], "F–Si–H": [108], "H–Si–H": [115]}, "centre's_charge_e": {"intrinsic": 1.46, "Bader": 3.05}, "dipole_moment_D": 1.51, "highest_filled_level_eV": -9.91, "orbital_gap_eV": 9.74, "zero_point_energy_kJ_per_mol": 59.9, "entropy_at_298_K_J_per_mol_K": 263, "strongest_harmonic_infrared_bands_[cm⁻¹,km/mol]": [[704, 121], [864, 68], [974, 400], [2279, 51], [2291, 134]], "atoms_Å": "Si 0.000 0.000 0.000; H 1.040 -0.848 -0.608; H 0.365 1.421 0.136; F -0.337 -0.572 1.440; F -1.311 -0.100 -0.886"}}, {"species": "SiHF2", "name": "difluorohydridosilicon", "formula": "HF2Si", "spin": "doublet", "⟨S²⟩_in_ωB97M-V": 0.751, "starts_relaxed": {"by the learned potential": 16, "by DFT, until clearly higher": 3}, "in_PBE0-D3(BJ)": {"bonds_to_the_centre": [{"ligand": "H", "count": 1, "distances_Å": {"Si–H": 1.492}, "bond_order": 0.91, "relaxed_force_constant_N_per_m": 263, "ligand's_intrinsic_charge_e": -0.14}, {"ligand": "F", "count": 2, "distances_Å": {"Si–F": 1.592}, "bond_order": 0.72, "relaxed_force_constant_N_per_m": 530, "ligand's_intrinsic_charge_e": -0.55}], "angles_degrees": {"F–Si–F": [107], "F–Si–H": [108]}, "centre's_charge_e": {"intrinsic": 1.24, "Bader": 2.33}, "centre's_intrinsic_spin_population": 0.81, "dipole_moment_D": 1.38, "highest_filled_level_eV": -7.02, "orbital_gap_eV": 4.17, "zero_point_energy_kJ_per_mol": 34.2, "entropy_at_298_K_J_per_mol_K": 272, "strongest_harmonic_infrared_bands_[cm⁻¹,km/mol]": [[305, 16], [743, 91], [856, 112], [929, 183], [2144, 83]], "atoms_Å": "Si 0.000 0.000 0.000; H -0.164 -1.337 -0.643; F -1.447 0.647 0.143; F 0.831 0.917 -1.001"}}, {"species": "H", "name": "hydrogen atom", "formula": "H", "smiles": "[H]", "spin": "doublet", "⟨S²⟩_in_ωB97M-V": 0.75}], "run_times": ["search over shapes, conformers and spins, with the learned potential OrbMol-v2, 2 runs (4 to 5 atoms): 9 to 10 s each on 4 vCPUs (AMD EPYC).", "PBE0-D3(BJ) relaxations and vibrations, in the DFT code, 3 runs (1 to 5 atoms): 4 to 33 s each on 4 vCPUs (AMD EPYC, Intel Xeon).", "single points in four functionals, with PBE0's charges and bond orders, in the DFT code, 3 runs (1 to 5 atoms): 7 to 20 s each on 4 vCPUs (AMD EPYC, Intel Xeon).", "CCSD(T) in a triple-zeta basis, and MP2 in a quadruple-zeta one, in the DFT code, 3 runs (1 to 5 atoms): 2 to 14 s each on 4 vCPUs (AMD EPYC).", "PBE0-D3(BJ) single points of the two unrelaxed fragments, in the DFT code (4 atoms): 5 s on 4 vCPUs (AMD EPYC)."]}